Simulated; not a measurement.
{"series": "RhO(EtCp)* (EtCp is ethylcyclopentadienyl, C7H9), on the clean faces of conductors", "what_changes": "the face", "about": "These values are gathered from the members' own records, and the series may have further members that aren't given here. A pair of members is compared in the methods that have both. The methods disagree on it if two put it in opposite orders, each by more than any stated margin, and it's otherwise too close to tell if one is within that margin. Signs are counted likewise. A percentage is null where the mean size is within the margin. Agreement between methods doesn't show that they're right.", "quantities": [{"quantity": "the energy of Rh(solid) + 7 CH4(g) + H2O(g) → RhO(EtCp)* + 10.5 H2(g), in eV", "methods_and_checks": ["Plane-wave PAW DFT. rev-vdW-DF2 made the structures and vibrations, from starts that learned potentials proposed, and r²SCAN+rVV10, optB88-vdW and RPBE are single points on those structures. optB88-vdW is close kin to rev-vdW-DF2, so their agreement shows little, and RPBE has no dispersion, so it binds large fragments too weakly. A star marks what is adsorbed. Each fragment is alone in its cell on a clean face, where a film that grows is crowded and rough. Energies are electronic, with no zero-point energy unless they say so. Against 9 binding energies of H, O and small molecules on Ru, Rh and Ir, derived from measurements, the mean absolute error was 0.33 eV (29% of the mean size) in rev-vdW-DF2, 0.49 (43%) in r²SCAN+rVV10, 0.33 (29%) in optB88-vdW and 0.29 (25%) in RPBE. In rev-vdW-DF2, all of them were too strong. RPBE's error is mostly that of NH₃ and two alkanes, which it binds too weakly or not at all. In rev-vdW-DF2, 7 differences between them of over 0.2 eV (0.61 on average) were 25% off, and 100% had the right sign. So rev-vdW-DF2 missed our pass mark (0.2 eV and 25%, with differences under 50% off and 85% right in sign). Trends between faces are barely tested. No measured case had a halogen, a precursor or a large ligand, or was on Mo or a compound. In all 26 whole reactions that were checked against tabulated enthalpies (of metal halides, carbonyls and RuO₄), all four methods put the way from the gaseous precursor to the film too far uphill, by a mean 1.6 to 1.9 eV a molecule (47% to 57% of the mean size). Their spread doesn't show this error, and how it's shared among the steps is unknown."], "members": [{"member": "Rh(100)", "note": "It is 0.13 eV higher in rev-vdW-DF2 in the lowest pose found with no bond past the usual limit.", "rev-vdW-DF2": 5.63, "r²SCAN+rVV10": 6.15, "optB88-vdW": 5.6, "RPBE": 8.6}, {"member": "Rh(111)", "rev-vdW-DF2": 6.43, "r²SCAN+rVV10": 7.06, "optB88-vdW": 6.28, "RPBE": 8.72}, {"member": "Rh(211)", "note": "It is 0.43 eV higher in rev-vdW-DF2 in the lowest pose found with no bond past the usual limit.", "rev-vdW-DF2": 4.8, "r²SCAN+rVV10": 5.3, "optB88-vdW": 4.79, "RPBE": 7.63}], "agreement": {"margin": 0.05, "all methods but RPBE": {"on_each_member's_sign": {"agree": 3, "disagree": 0}, "on_each_pair's_order": {"agree": 3, "disagree": 0}}, "all methods": {"on_each_member's_sign": {"agree": 3, "disagree": 0}, "on_each_pair's_order": {"agree": 3, "disagree": 0}}, "r²SCAN+rVV10 against rev-vdW-DF2": {"on_each_member's_sign": {"agree": 3, "disagree": 0}, "on_each_pair's_order": {"agree": 3, "disagree": 0}, "mean_difference": 0.55, "mean_absolute_difference_as_percent_of_the_mean_size": 9.8, "mean_absolute_difference_in_changes_between_members_as_percent_of_their_mean_size": 8.0}, "optB88-vdW against rev-vdW-DF2": {"on_each_member's_sign": {"agree": 3, "disagree": 0}, "on_each_pair's_order": {"agree": 3, "disagree": 0}, "mean_difference": -0.0633, "mean_absolute_difference_as_percent_of_the_mean_size": 1.1, "mean_absolute_difference_in_changes_between_members_as_percent_of_their_mean_size": 8.6}, "RPBE against rev-vdW-DF2": {"on_each_member's_sign": {"agree": 3, "disagree": 0}, "on_each_pair's_order": {"agree": 3, "disagree": 0}, "mean_difference": 2.7, "mean_absolute_difference_as_percent_of_the_mean_size": 48.0, "mean_absolute_difference_in_changes_between_members_as_percent_of_their_mean_size": 41.7}}}]}